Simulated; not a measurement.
{"formula": "La5PdGa4", "space_group": "P4/mmm", "property": "Bader charges", "method": {"name": "r²SCAN, with Bader's analysis of the density", "program": "our DFT code", "known_error": "In our tests on over 100 crystals, our DFT code's and VASP's mean charges of an element differed by 0.01 e in the median, and by about 0.3 e at most, in perchlorates, where our DFT code's match a calculation with all the electrons."}, "notes": ["Sites are numbered by element in the order of the structure's list, and are given only where an element's atoms differ by 0.05 e or more.", "A Bader charge is not an oxidation state: in a salt it's usually smaller, and in an alloy it also counts how the atoms share the space.", "Our own script averages the atoms' charges, and gives any maximum of the density on a bond between two like atoms of a non-metal or metalloid to those atoms.", "Electrons between the atoms, as in an electride, count as an atom's unless the density has a maximum there."], "structure": {"cell": {"a": 3.764, "c": 18.616}, "sites": [["La", "1a", 0, 0, 0], ["La", "2g", 0, 0, 0.2026], ["La", "2g", 0, 0, 0.4042], ["Pd", "1d", 0.5, 0.5, 0.5], ["Ga", "2h", 0.5, 0.5, 0.1004], ["Ga", "2h", 0.5, 0.5, 0.3024]], "relaxed_in": "r²SCAN", "starting_structure": "a calculated one from the Alexandria database"}, "values": {"mean_charges_e": {"La": 1.24, "Pd": -1.43, "Ga": -1.19}, "charges_of_unlike_sites_e": {"La1": 1.2, "La2": 1.19, "La3": 1.3}, "mean_basin_volumes_Å3": {"La": 24.3, "Pd": 28.3, "Ga": 28.5}}, "ground_state": {"method": "r²SCAN", "program": "our DFT code", "energy_above_hull_meV_per_atom": 77, "magnetic_order": "none"}, "run_times": {"this_property": ["Our DFT code, r²SCAN single point with Bader charges (10 atoms, 507 k-points): 43 s on 4 vCPUs (AMD EPYC)."]}}